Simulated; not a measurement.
{"formula": "La2CoSb4", "space_group": "P-4m2", "property": "relaxed structure and formation energy", "method": {"name": "r²SCAN+rVV10", "program": "dft"}, "notes": ["A learned potential took the relaxation's first steps, and DFT finished it. No distortion of lower symmetry was looked for, except any that an order of spins or orbitals brings, so the crystal may be unstable against one.", "The values with spin–orbit coupling rest on a further run, with no atom moved and the spins started along c. All the others leave it out.", "The hull is built from a list of measured and predicted phases of these elements, in the same method. Most of those were relaxed by a learned potential and then loosely by DFT, which in a few left the potential's cell as it was.", "In our tests the cohesive energies of 22 transition metals missed by 0.4 eV per atom on average, and a compound carries its elements' errors in proportion.", "The states at the Fermi level are averaged over about 0.1 eV.", "A label such as Sb1 counts that element's sites, in the structure's order.", "Our list of phases has no other structure of this formula, so none was compared.", "The relaxed crystal is itself among the listed phases, one from the Materials Project.", "r²SCAN puts the magnetic metals Cr, Fe and Co too low in energy beside many of their compounds, so one that has been made can seem unstable, most of all where that element is among its competing phases. In our tests, the formation energies of CoSb, Co₂P, Zr₂Co, HfCo₂, FeGe, FeSi and Cr₃Si lay about 0.1 to 0.2 eV per atom above measured ones, but those of Pt's alloys with Cr or Fe (CrPt₃, FePt, FePt₃ and Fe₃Pt) lay about as far below.", "r²SCAN+rVV10 can give a metal moments that are too large, or that the real one lacks, and can choose the wrong order."], "structure": {"cell": {"a": 4.422, "c": 9.895}, "sites": [["La", "2g", 0, 0.5, 0.2365], ["Co", "1a", 0, 0, 0], ["Sb", "1c", 0.5, 0.5, 0.5], ["Sb", "1d", 0, 0, 0.5], ["Sb", "2g", 0, 0.5, 0.8767]], "relaxed_in": "r²SCAN+rVV10", "before_relaxation": {"source": "a calculated one from the Materials Project", "space_group": "P-4m2", "cell": {"a": 4.445, "c": 9.872}, "sites": [["La", "2g", 0, 0.5, 0.2369], ["Co", "1a", 0, 0, 0], ["Sb", "1c", 0.5, 0.5, 0.5], ["Sb", "1d", 0, 0, 0.5], ["Sb", "2g", 0, 0.5, 0.884]]}}, "values": {"formation_energy_eV_per_atom": -0.856, "energy_above_hull_meV_per_atom": 70, "cohesive_energy_eV_per_atom": 4.37, "band_gap_eV": 0.0, "states_at_fermi_level_per_eV_per_atom": 0.4, "unenhanced_sommerfeld_coefficient_mJ_per_K2_per_mol_of_atoms": 0.95, "density_g_per_cm3": 7.07, "volume_Å3_per_atom": 27.64, "magnetic_order": "antiferromagnetic", "kind_of_order_is_decided_in_this_method": true, "net_moment_μB_per_formula_unit": 0.0, "formation_energy_with_spin_orbit_eV_per_atom": -0.859, "band_gap_with_spin_orbit_eV": 0.0, "states_at_fermi_level_with_spin_orbit_per_eV_per_atom": 0.4, "dimensions_of_bonding": 3, "is_polar": false, "nearest_neighbours_Å": {"Co–Sb": 2.53, "Sb–Sb": 3.13, "La–Co": 3.22}, "neighbours": {"La": "2 Co at 3.22 Å and 9 Sb (4 at 3.32, 4 at 3.42 and 1 at 3.56 Å)", "Co": "4 Sb at 2.53 Å and 4 La at 3.22 Å", "Sb1": "4 Sb at 3.13 Å and 4 La at 3.42 Å", "Sb2": "4 Sb at 3.13 Å and 4 La at 3.42 Å", "Sb3": "2 Co at 2.53 Å (122° apart) and 5 La (4 at 3.32 and 1 at 3.56 Å)"}, "lowest_mixture_of_other_formulas": [{"formula": "LaSb", "space_group": "Fm-3m", "share_of_atoms": 0.571, "formation_energy_eV_per_atom": -1.52, "structure_is_from": "the Materials Project"}, {"formula": "CoSb3", "space_group": "Im-3", "share_of_atoms": 0.381, "formation_energy_eV_per_atom": -0.152, "structure_is_from": "the Materials Project"}, {"formula": "Co", "share_of_atoms": 0.048}], "energy_above_that_mixture_meV_per_atom": 70}, "notes_on_the_results": {"notes": ["The formation energy is relative to double hcp La, ferromagnetic fcc Co (lower in r²SCAN+rVV10 than its usual form) and rhombohedral Sb."], "on_the_method": {"known_error": "On compounds with a large volume per atom in our tests, it missed measured formation enthalpies by 0.06 eV per atom and volumes by 1.7% on average. Its competing phases and elements may have used any of our builds. Put on one zero, their energies agreed within 0.13 meV per atom in nine of ten, but about one magnetic run in fifty ended in another state."}}, "run_times": {"relaxation_and_ground_state": ["The learned potential PET-OMat, first guess at the structure, which DFT may not use (7 atoms): 9 s on 4 vCPUs (Intel Xeon).", "r²SCAN+rVV10 single point, 3 runs (7 atoms): from 14 s (256 k-points, light settings) to 35 s (256 k-points, spin-polarised, light settings) on 4 vCPUs (AMD EPYC), summing to 64 s.", "r²SCAN+rVV10 single point, 8 runs (spin-polarised): from 11 s (14 atoms, 128 k-points, light settings) to 45 s (14 atoms, 280 k-points) on 16 vCPUs (AMD EPYC), summing to 2.9 min.", "r²SCAN+rVV10 relaxation, 4 runs (spin-polarised): from 21 s (7 atoms, 196 k-points, 5 steps) to 71 s (14 atoms, 280 k-points, 4 steps) on 16 vCPUs (AMD EPYC), summing to 2.8 min.", "r²SCAN+rVV10 relaxation (14 atoms, 112 k-points, spin-polarised, 5 steps): 16 min on 16 vCPUs (AMD EPYC).", "r²SCAN+rVV10 relaxation (14 atoms, 280 k-points, spin-polarised, 4 steps): 12 min on 32 vCPUs (AMD EPYC).", "r²SCAN+rVV10 single point, 2 runs (14 atoms, 280 k-points, spin-polarised): 8.2 to 9.0 min each on 16 vCPUs (AMD EPYC).", "r²SCAN+rVV10 single point with band energies (14 atoms, 280 k-points, bands at 113 k-points, spin-polarised): 2.0 min on 16 vCPUs (AMD EPYC).", "r²SCAN+rVV10 single point with density of states (14 atoms, 60 k-points, 480-point k-mesh for the density of states, spin-polarised): 44 s on 16 vCPUs (AMD EPYC).", "r²SCAN+rVV10+SOC single point with density of states (14 atoms, 60 k-points, 480-point k-mesh for the density of states): 2.3 min on 16 vCPUs (AMD EPYC).", "Together these used 18 vCPU-hours."]}}